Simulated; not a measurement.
{"formula": "Na2SeS3", "space_group": "P2_1/c", "property": "relaxed structure and formation energy", "method": {"name": "r²SCAN", "program": "dft", "known_error": "On compounds other than oxides and halides in our tests, it missed measured formation enthalpies by 0.06 eV per atom and volumes by 1.6% on average. Its competing phases and elements may have used any of our builds. Put on one zero, their energies agreed within 0.13 meV per atom in nine of ten, but about one magnetic run in fifty ended in another state."}, "notes": ["A learned potential took the relaxation's first steps, and DFT finished it. No distortion of lower symmetry was looked for, except any that an order of spins or orbitals brings, so the crystal may be unstable against one.", "The hull is built from a list of measured and predicted phases of these elements, in the same method. Most of those were relaxed by a learned potential and then loosely by DFT, which in a few left the potential's cell as it was.", "A label such as Na1 counts that element's sites, in the structure's order.", "The formation energy is relative to bcc Na, trigonal Se and orthorhombic S₈.", "Our list of phases has no other structure of this formula, so none was compared.", "The gap in r²SCAN is typically 20 to 30% too narrow, by our tests."], "values": {"formation_energy_eV_per_atom": -0.712, "energy_above_hull_meV_per_atom": 0, "cohesive_energy_eV_per_atom": 2.97, "band_gap_eV": 2.08, "gap_is_direct": true, "least_direct_gap_eV": 2.08, "density_g_per_cm3": 2.54, "volume_Å3_per_atom": 24.11, "magnetic_order": "none", "dimensions_of_bonding": 3, "is_polar": false, "nearest_neighbours_Å": {"Se–S": 2.19, "Na–S": 2.83}, "neighbours": {"Na1": "6 S (5 at 2.83 to 2.91 and 1 at 3.37 Å) [NaS₆ octahedron, uneven bonds, angles 75 to 97°]", "Na2": "6 S at 2.86 to 2.96 Å [NaS₆ octahedron, angles 73 to 99°]", "Se": "3 S (1 at 2.19, 1 at 2.20 and 1 at 2.22 Å) [SeS₃ trigonal pyramid]", "S1": "1 Se at 2.19 Å and 3 Na (2 at 2.83 and 1 at 2.86 Å)", "S2": "1 Se at 2.20 Å and 5 Na (4 at 2.85 to 2.96 and 1 at 3.37 Å)", "S3": "1 Se at 2.22 Å and 4 Na at 2.88 to 2.95 Å"}, "shortest_distances_of_other_pairs_Å": {"Na–Se": 3.6, "Na–Na": 3.87}, "lowest_mixture_of_other_formulas": [{"formula": "NaS2", "space_group": "I-42d", "share_of_atoms": 0.75, "formation_energy_eV_per_atom": -0.709, "structure_is_from": "the Materials Project"}, {"formula": "NaSe2", "space_group": "I-42d", "share_of_atoms": 0.25, "formation_energy_eV_per_atom": -0.685, "structure_is_from": "the Materials Project"}], "energy_above_that_mixture_meV_per_atom": -8}, "structure": {"cell": {"a": 5.736, "b": 11.911, "c": 8.496, "beta": 94.55}, "sites": [["Na", "4e", 0.2348, 0.2348, 0.1232], ["Na", "4e", 0.2566, 0.5833, 0.1369], ["Se", "4e", 0.1898, 0.5908, 0.7031], ["S", "4e", 0.1901, 0.0955, 0.8528], ["S", "4e", 0.2448, 0.0595, 0.3513], ["S", "4e", 0.2619, 0.7322, 0.8692]], "relaxed_in": "r²SCAN", "before_relaxation": {"source": "a guess, made by putting other elements into another crystal's structure, and relaxing or resizing it with learned potentials", "space_group": "P2_1/c", "cell": {"a": 5.74, "b": 11.98, "c": 8.494, "beta": 93.49}, "sites": [["Na", "4e", 0.2314, 0.2315, 0.1209], ["Na", "4e", 0.2568, 0.5836, 0.1351], ["Se", "4e", 0.1912, 0.5912, 0.704], ["S", "4e", 0.1878, 0.0977, 0.8473], ["S", "4e", 0.2446, 0.0588, 0.3517], ["S", "4e", 0.2649, 0.7324, 0.8678]]}}, "notes_on_the_results": {"notes": ["Through its 6 S, Na1 shares edges with 7 Na and 1 Se, and corners with 4 Na (Na–S–Na 162 to 168°) and 4 Se. Through its 6 S, Na2 shares edges with 7 Na and 2 Se, and corners with 6 Na (Na–S–Na 162 to 170°) and 2 Se. Through its 3 S, Se shares edges with 3 Na, and corners with 6 Na.", "The relaxed crystal is itself among the listed phases, one built by analogy with a form of Na₂TeS₃.", "No moments survive from a start with parallel spins.", "The band gap is direct, at the zone-boundary point k = (0.5, 0, 0). The valence bands are as high at a point near k = (0.38, 0, −0.12), to within 0.01 eV. Here k is in the reciprocal axes of the conventional cell."]}, "run_times": {"relaxation_and_ground_state": ["The learned potential PET-MAD, first guess at the structure, which DFT may not use (24 atoms): 10 s on 4 vCPUs (Intel Xeon).", "r²SCAN single point (24 atoms, 16 k-points, spin-polarised): 58 s on 4 vCPUs (Intel Xeon).", "r²SCAN single point (24 atoms, 84 k-points): 23 s on 16 vCPUs (Intel Xeon).", "r²SCAN relaxation (24 atoms, 16 k-points, 5 steps): 19 s on 16 vCPUs (Intel Xeon).", "r²SCAN single point with band energies, 4 runs (24 atoms, 16 k-points): from 10 s (bands at 10 k-points) to 35 s (bands at 75 k-points) on 16 vCPUs (Intel Xeon), summing to 67 s.", "Together these used 34 vCPU-minutes."]}}